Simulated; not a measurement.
{"formula": "FeCo3", "space_group": "Fm-3m", "property": "magnetic moments under pressure", "method": {"name": "r²SCAN, from cells of slightly less and more volume with the shape and atoms relaxed, at 0 K", "program": "dft", "known_error": "In our tests of r²SCAN on three strongly magnetic metals, the net moment's fall with pressure was within 12% of the measured one in two of them, but three times too small in YFe₂, and in 29 crystals whose d ln m/d ln V was 1 or more, another meta-GGA found no magnetic order in half, and typically differed by a factor of two in the rest."}, "notes": ["The remaining notes are on the crystal's structure and ground state.", "r²SCAN puts the magnetic metals Cr, Fe and Co too low in energy beside many of their compounds, so one that has been made can seem unstable, most of all where that element is among its competing phases.", "r²SCAN can give a metal moments that are too large, or that the real one lacks, and can choose the wrong order."], "values": {"log_moment_slope_with_log_volume": 0.43, "hydrostatic_bulk_modulus_GPa": 201}, "structure": {"cell": {"a": 5.634}, "sites": [["Fe", "4a", 0, 0, 0], ["Co", "4b", 0.5, 0.5, 0.5], ["Co", "8c", 0.25, 0.25, 0.25]], "relaxed_in": "r²SCAN", "starting_structure": "an ordered model of a disordered alloy, made by putting other elements into a structure from the Materials Project or the Crystallography Open Database and relaxing it with the learned potential PET-OMat"}, "ground_state": {"method": "r²SCAN", "program": "dft", "energy_above_hull_meV_per_atom": 29, "magnetic_order": "ferromagnetic"}, "notes_on_the_results": {"notes": ["With 2% less and more volume (steps of 0.02 in ln V), and the shape and atoms relaxed, in the same magnetic order, the pressure changes by +4.21 and −3.84 GPa, which is a bulk modulus of 201 GPa.", "The integral of the spin density's size, which is 2.41 μB per atom, changes by −0.87% when squeezed and by +0.84% when stretched, so d ln m/d ln V is 0.43. The net moment changes by −0.062 and +0.059 μB per formula unit."]}, "run_times": {"this_property": ["r²SCAN relaxation in a fixed cell, 3 runs (4 atoms, 17×17×17 k-mesh, spin-polarised, 1 step): 6 to 8 s each on 16 vCPUs (AMD EPYC), summing to 22 s."]}}